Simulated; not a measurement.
{"formula": "RbLiSeO4", "space_group": "P6_3", "property": "band gap", "method": {"name": "HSE06, without phonons or spin–orbit coupling, but for the values that name the coupling", "program": "dft"}, "notes": ["HSE06's band edges were sought on its k-mesh, at points where the ground state's bands lie at or near their edges, and where its own levels pointed to a narrower gap. So a place that symmetry doesn't fix is usually taken from those bands, and is only rough.", "Coordinates of k are in the reciprocal axes of the conventional cell."], "structure": {"cell": {"a": 5.376, "c": 9.244}, "sites": [["Rb", "2a", 0, 0, 0], ["Li", "2b", "1/3", "2/3", 0.1824], ["Se", "2b", "1/3", "2/3", 0.7949], ["O", "2b", "1/3", "2/3", 0.9727], ["O", "6c", 0.0366, 0.384, 0.7382]], "relaxed_in": "r²SCAN", "starting_structure": "a calculated one from the Open Quantum Materials Database"}, "values": {"band_gap_eV": 6.12, "gap_type": "indirect", "valence_top_at": "near k = (0, 0, 0.33)", "conduction_bottom_at": "Γ", "least_direct_gap_eV": 6.19, "least_direct_gap_at": "near k = (0, 0, 0.07)", "band_gap_with_spin_orbit_eV": 6.12}, "ground_state": {"method": "r²SCAN", "program": "dft", "energy_above_hull_meV_per_atom": 0, "band_gap_eV": 4.85, "magnetic_order": "none"}, "notes_on_the_results": {"notes": ["At their nearest, the two edges' k-points lie 0.23 Å⁻¹ apart.", "Spin–orbit coupling doesn't change the gap in r²SCAN on this structure, and so is taken not to change HSE06's."], "on_the_method": {"known_error": "In our tests on 19 crystals other than halides to which it gave over 6 eV, HSE06 missed the measured gap, mostly an edge of absorption, by 0.65 eV on average, and was usually too narrow."}}, "run_times": {"this_property": ["HSE06 single point with band energies (14 atoms, 32 k-points, bands at 4 k-points): 19 s on 16 vCPUs (Intel Xeon).", "r²SCAN+SOC single point with band energies (14 atoms, 75 k-points, with a search for the band edges over many further k-points): 29 s on 16 vCPUs (Intel Xeon).", "Together these used 13 vCPU-minutes.", "Of these, the runs added for a study of the band edges with spin–orbit coupling (methods run: r²SCAN+SOC) used 7.7 vCPU-minutes.", "A calculation may also rest on runs that weren't added for it."]}}